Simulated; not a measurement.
{"formula": "GaSb", "space_group": "F-43m", "property": "a dopant's or impurity's charge states, levels and formation energy", "of": {"defect": "interstitial Al"}, "series": ["Guests between the atoms in GaSb (F-43m)", "Al between the atoms in different crystals"], "results": {"r²SCAN+rVV10": {"method": {"name": "r²SCAN+rVV10 supercell at one k-point, searched from several starting structures in PBEsol, with more supplied afterwards, corrected for its size, and set against HSE06's band edges, with the energies of the states that are stable or nearly so from a larger supercell of 128 atoms at four k-points", "program": "VASP 6.6.1 for the supercells and the alignment of the band edges, and our DFT code for the host's permittivities, gap in HSE06 and competing phases, with our own scripts for the search, the relaxations and the size correction", "known_error": "As it's run here, against 10 measured levels of interstitials (all in Si or Ge), this method was 0.08 eV off on average, or 7% of the gap (18% at worst), where guessing mid-gap is 27% off. Any that it didn't find in the gap (2) count as at its edge. That passed our mark. The tests of the method as it's run here weren't blind: the calculation, and our rules for which values count, were refined after results on those cases had been seen, though nothing was fitted to them. Formation energies were checked only for 8 interstitial 3d metals in Si, and were 0.43 eV (16%) from measured ones on average, and mostly too low.", "formation_energies": "They are VASP's, all lowered by 0.03 eV, which is our DFT code's difference from it on single points at a charge of +1, each with its own elements. That is because VASP's PAW files here are lighter."}, "values": {"host_band_gap_in_HSE06_eV": 0.88, "stable_charges": [1, 0], "transition_levels": [{"charges": "+1/0", "rests_on": "a hydrogen-like model with r²SCAN's band mass", "above_valence_band_eV": 0.88, "below_conduction_band_eV": 0.0, "kind": "shallow donor"}], "formation_energy_with_fermi_level_at_valence_band_top_eV": {"+1": 1.22, "0": 2.1}, "formation_energy_with_fermi_level_in_mid_gap_eV": 1.66, "growth_for_these_energies": {"favours_the_defect": "most", "chemical_potentials_from_elements_at_0_K_eV": {"Al": -0.06}, "in_equilibrium_with": ["elemental Ga", "solid AlSb from the Materials Project"]}}, "bader_charges": {"method": "Bader's partition of r²SCAN+rVV10's density in our DFT code, on VASP's structures and spins, in units of e. They are usually much smaller than formal charges.", "by_the_cell's_charge": {"+1": {"guest": 1.78, "nearest_neighbours": [{"element": "Ga", "count": 1, "mean_charge": 0.14, "in_the_perfect_crystal": 0.37}, {"element": "Sb", "count": 4, "mean_charge": -0.7, "in_the_perfect_crystal": -0.37}]}}}, "second_code": {"method": "Our DFT code repeated the stable states in r²SCAN+rVV10 as single points on VASP's structures and spins, with its own PAW files and its own energies of the elements. It then searched each for a lower electronic state, with the spin free and the atoms held. The structures, the band edges, any change in a larger supercell and any hydrogen-like estimate are taken from the first calculation, so those aren't checked.", "formation_energy_from_the_elements_in_mid_gap": {"VASP_eV": 1.63, "dft_eV": 1.6, "difference_as_percent": -1.9}, "search_by_charge": {"+1": "It found no state more than 0.05 eV lower."}}}, "HSE06": {"method": {"name": "HSE06 supercell at one k-point, with the atoms relaxed from where r²SCAN+rVV10 left them after a search in PBEsol, and from the structures that were supplied afterwards, and corrected for its size, with r²SCAN+rVV10's changes of energy in a larger supercell of 128 atoms at four k-points", "program": "Our DFT code, after the semilocal runs in VASP 6.6.1, with our own scripts for the search, the relaxations and the size correction", "known_error": "As it's run here, against 9 measured levels of interstitials (all in Si or Ge), this method was 0.13 eV off on average, or 12% of the gap (28% at worst), where guessing mid-gap is 26% off. Any that it didn't find in the gap (2) count as at its edge. That missed our pass mark, since it lacked over a fifth of the levels. It gave no value for 1 more. The tests of the method as it's run here weren't blind: the calculation, and our rules for which values count, were refined after results on those cases had been seen, though nothing was fitted to them."}, "values": {"host_band_gap_eV": 0.88, "stable_charges": [1, 0], "transition_levels": [{"charges": "+1/0", "rests_on": "a hydrogen-like model with r²SCAN's band mass", "above_valence_band_eV": 0.88, "below_conduction_band_eV": 0.0, "kind": "shallow donor"}]}}, "DD-RSH-CAM": {"method": {"name": "DD-RSH-CAM supercell at one k-point, with the atoms relaxed from where r²SCAN+rVV10 left them after a search in PBEsol, and from the structures that were supplied afterwards, and corrected for its size, with r²SCAN+rVV10's changes of energy in a larger supercell of 128 atoms at four k-points", "program": "Our DFT code, after the semilocal runs in VASP 6.6.1, with our own scripts for the search, the relaxations and the size correction", "known_error": "As it's run here, against 9 measured levels of interstitials (all in Si or Ge), this method was 0.23 eV off on average, or 20% of the gap (54% at worst), and mostly too high, where guessing mid-gap is 26% off. Any that it didn't find in the gap (2) count as at its edge. That missed our pass mark, since it lacked over a fifth of the levels. It gave no value for 1 more. The tests of the method as it's run here weren't blind: the calculation, and our rules for which values count, were refined after results on those cases had been seen, though nothing was fitted to them."}, "values": {"host_band_gap_eV": 1.01, "stable_charges": [1, 0], "transition_levels": [{"charges": "+1/0", "rests_on": "a hydrogen-like model with r²SCAN's band mass", "above_valence_band_eV": 1.01, "below_conduction_band_eV": 0.0, "kind": "shallow donor"}]}}}, "agreement": "The functionals r²SCAN+rVV10, HSE06 and DD-RSH-CAM agree that this defect can turn positive (a donor level), and that it is stable at a charge of +1 and 0. A level counts here however deep it is, and needn't dope the crystal. The one level that can be compared is (+1/0): r²SCAN+rVV10, HSE06 and DD-RSH-CAM make it shallow by the same hydrogen-like model, and differ by under 1% of the gap. These results aren't independent: they share the structures that were supplied, the hybrids otherwise start from r²SCAN+rVV10's structures and spins, or from each other's, and try no other charge, and r²SCAN+rVV10 takes HSE06's band edges.", "formation_energy_from_the_elements_in_mid_gap": {"about": "The guest comes from its element at 0 K, and any atom that it replaces returns to its own, so no compound limits their chemical potentials. The Fermi level is in the middle of HSE06's gap, and each method has its own lowest charge there. The elements have r²SCAN's structures and magnetic orders in each method, but for weak moments and moves worth under 0.05 eV, and any change that r²SCAN found in a larger supercell is added in each. Unless it's noted otherwise, the r²SCAN and rev-vdW-DF2 values are VASP's, shifted by our DFT code's difference from it on single points in r²SCAN. The HSE06 value comes from the same code and supercells as its levels, with no dispersion forces. The rev-vdW-DF2 value comes from single points in VASP on r²SCAN's structures and spins, at each charge within 0.5 eV of the lowest in r²SCAN. HSE06's and rev-vdW-DF2's formation energies haven't been checked against measurements.", "r²SCAN+rVV10": {"program": "VASP, shifted towards our DFT code", "charge": 1, "energy_eV": 1.6}, "HSE06": {"program": "our DFT code", "charge": 1, "energy_eV": 1.64, "by_charge_with_fermi_level_at_valence_band_top_eV": {"+1": 1.2}}, "rev-vdW-DF2": {"program": "VASP, shifted towards our DFT code", "charge": 1, "energy_eV": 1.36}, "agreement": {"on_the_sign": "they agree", "spread_eV": 0.28, "spread_as_percent_of_the_mean_size": 18}}, "explaining_quantities": {"about": "These are for the first supercell, and the charges that came out stable, except those whose energy is only an estimate. Each functional relaxes from the last one's structure, and stops once it's predicted to gain under 8 meV more (16 in r²SCAN, after its first step), so distances may be a few hundredths of an Å off its own minimum, or still the last one's. One k-point can split bonds that should be equal, by as much as 6% for a soft centre in a narrow gap, and so a splitting of that size doesn't show a real distortion. A guest's move off its site may be false too. Orbitals are Kohn–Sham ones at the supercell's one k-point, which misses the band edges, and count from that functional's own valence-band top with no correction for the cell's charge, so they aren't transition levels. The nearest atoms needn't all be bonded.", "host_band_edges_on_r²SCAN+rVV10's_structure_with_the_mean_potentials_aligned": {"r²SCAN+rVV10": {"valence_band_top_eV": 0.0, "conduction_band_bottom_eV": 0.5}, "HSE06": {"valence_band_top_eV": -0.2, "conduction_band_bottom_eV": 0.67}}, "host_static_permittivity_in_r²SCAN_principal_values": [16.3, 16.3, 16.3], "r²SCAN+rVV10": {"moments_and_shares": "within VASP's atomic spheres", "by_charge": {"+1": {"nearest_atoms_Å": {"Sb": [2.65, 2.7, 2.7, 2.7], "Ga": [2.72]}, "largest_move_of_a_host_atom_Å": 2.68, "the_cell's_moment_μB": 0, "highest_filled_orbital": {"eV": -0.19, "percent_on_the_guest": 0}, "lowest_empty_orbital": {"eV": 1.06, "percent_on_the_guest": 0}}}}, "HSE06": {"moments_and_shares": "Hirshfeld's and Voronoi's, in our DFT code", "by_charge": {"+1": {"nearest_atoms_Å": {"Sb": [2.63, 2.7, 2.7, 2.7], "Ga": [2.73]}, "largest_move_of_a_host_atom_Å": 2.68, "the_cell's_moment_μB": 0, "highest_filled_orbital": {"eV": -0.25, "percent_on_the_guest": 1}, "lowest_empty_orbital": {"eV": 1.46, "percent_on_the_guest": 1}}}}, "DD-RSH-CAM": {"moments_and_shares": "Hirshfeld's and Voronoi's, in our DFT code", "by_charge": {"+1": {"nearest_atoms_Å": {"Sb": [2.62, 2.69, 2.69, 2.69], "Ga": [2.73]}, "largest_move_of_a_host_atom_Å": 2.67, "the_cell's_moment_μB": 0, "highest_filled_orbital": {"eV": -0.22, "percent_on_the_guest": 1}, "lowest_empty_orbital": {"eV": 1.45, "percent_on_the_guest": 1}}}}}, "structure": {"host": {"relaxed_in": "r²SCAN+rVV10", "relaxed_by": "our DFT code", "cell": {"a": 6.105}, "sites": [["Ga", "4a", 0, 0, 0], ["Sb", "4c", 0.25, 0.25, 0.25]], "starting_structure": "a calculated one from the Materials Project"}, "defect_in_r²SCAN+rVV10": {"supercell_vectors_Å": [[9.157, 0.0, -9.157], [0.0, 9.157, -9.157], [9.157, 9.157, 0.0]], "the_16_nearest_atoms_from_the_guest_by_charge_Å": {"+1": [["Sb", 1.54, -1.51, -1.53], ["Sb", 1.56, 1.57, 1.54], ["Sb", -1.54, 1.58, -1.57], ["Sb", -1.56, -1.56, 1.57], ["Ga", -1.57, 1.56, 1.57], ["Ga", 3.04, -3.0, 0.04], ["Ga", -0.03, -3.01, -3.03], ["Ga", 3.03, 0.06, -3.02], ["Ga", -3.09, -3.04, 0.01], ["Ga", -3.08, 0.03, -3.05], ["Ga", 3.06, 0.02, 3.08], ["Ga", 0.01, -3.05, 3.09], ["Ga", 3.07, 3.1, 0.0], ["Ga", 0.01, 3.11, -3.07], ["Ga", -3.13, 3.15, -0.06], ["Ga", -3.13, -0.04, 3.14]]}}}, "notes": {"on all the methods": ["Charges from +3 to −1 were calculated, in a supercell of 54 atoms whose images lie 12.9 Å apart. There, at one mean-value k-point, away from Γ, VASP relaxed 36 defect structures with PBEsol, and then, with r²SCAN+rVV10, the best at each charge that the defect held. A relaxation stops, often at its first step in the second functional, once it is predicted to gain under 4 meV more in the first or 8 meV in the second (16 after its first step), and that gain is counted. One that runs out of steps may have up to 50 meV left. The size correction (after Kumagai and Oba) uses a static permittivity of 16.3. Across a direct gap of only 0.53 eV that permittivity may be too large, and so the correction too small. Of the structures in PBEsol, 24 began from random places, at charges of +1 and 0. Where PBEsol left other forms near the best there, the lowest few were relaxed in r²SCAN+rVV10 too. That stage found no clearly lower state that is counted. After all that, one more structure was supplied, since other runs of ours suggested a lower state or a further stable charge. At +1 there was one that we had reached by relaxations, at this charge or others, from a structure that a separate search of ours by DFT had found for the same defect in another supercell. That one was relaxed in r²SCAN+rVV10 in the first supercell and, if it was sound there, in the larger one, which decides. That lowered r²SCAN+rVV10's own state by 0.65 eV at +1. Each form that we had reached so was also tried in PBEsol at any nearby charge where it seemed promising, and only the best were supplied.", "But for what was supplied, only its likeliest places and some random ones were calculated, so a lower one may have been missed.", "A guest that takes a host atom's site, and leaves that atom between the others, can count as this defect too, but the search often misses such forms. The values aren't compared with those of the two as separate defects, which may cost less.", "At a charge of +1 it has in effect taken one Ga's site in the first supercell, so the atom without a site is the host's.", "Only the nearest neighbours are listed, so longer bonds may be left out.", "Every value leaves out spin–orbit coupling, which in r²SCAN+rVV10 narrows the host's gap by 0.22 eV (42%).", "The host was relaxed with its symmetry kept. On a coarser k-mesh that both codes took, VASP's gap with the supercell's PAW files differs from our DFT code's in HSE06 by +0.007 eV (+0.8%), and in DD-RSH-CAM by +0.060 eV (+5.9%). The conduction-band bottom is set by our DFT code's gap, so depths below it from VASP's cells would change by as much against VASP's own.", "DD-RSH-CAM's share of exact exchange comes from the electronic permittivity in r²SCAN, and wasn't made self-consistent. Fitted to the screening in the random-phase approximation on r²SCAN's bands, its inverse range is 1.16 Å⁻¹.", "The search can still miss a lower structure. In 91 settled defects of a random sample, twelve further random starting structures at each charge that they held lowered the least energy at some Fermi level by over 0.1 eV in 11, in r²SCAN's first supercell. The median of those falls was 0.4 eV (17% of the gap), and the largest 1.9 eV. Counting unstable charges too, 27 of 424 states fell by over 0.1 eV. This record's values include no such further random structures.", "To scale any error here, 0.1 eV is 11% of this crystal's gap in HSE06. The tests and other runs of ours that the methods' notes cite mostly used earlier builds of the programs."], "on r²SCAN+rVV10": ["Aligned by the mean electrostatic potential, HSE06's valence-band top lies 0.20 eV below r²SCAN+rVV10's, and its conduction-band bottom 0.18 eV above r²SCAN+rVV10's, whose gap is 0.50 eV with the supercell's settings. Unless it is said below, a deep level stays put while those edges move, so its depth changes by that edge's shift.", "With r²SCAN+rVV10, VASP also relaxed the states that are stable or nearly so in a larger supercell, of 128 atoms whose images lie 17.3 Å apart, and corrected them likewise. That changed their energies by 0.00 eV at +1. In that cell they and the perfect crystal were last relaxed with four k-points in place of one, which by itself changed their energies by up to 0.02 eV. The results include those changes, while the structures are the first cell's. Any other charge takes the change of the nearest one that was repeated. Counting from the valence-band top, the first cell alone gave (+1/0) shallow, under 0.01 eV from the conduction-band bottom by a hydrogen-like model.", "The level (+1/0) is shallow: no deeper state of its electron was found by a search that began in PBEsol, and a hydrogen-like model with a calculated band mass of 0.056 free-electron masses binds it by under 0.01 eV.", "At a charge of +1, it has 4 Sb at 2.65 to 2.70 Å and 1 Ga at 2.72 Å, and one Ga atom has moved 2.7 Å away from it.", "From its element at 0 K, whatever else that would form, it costs 0.06 eV less.", "With the Fermi level at the valence-band top, the formation energy is 4.67 eV at a charge of −1. By these runs that charge is never stable, and in a larger cell the defect may not keep it.", "The chemical potentials rest on energies at 0 K in r²SCAN+rVV10, by our DFT code, of the elements, the host and any competing phases, each relaxed within its symmetry and searched for lower magnetic states in small cells. Those phases were picked from lists of known and predicted crystals by earlier calculations and learned potentials' estimates, so one may have been missed. Unmeasured cells that seem to be only the host with a little of the guest weren't counted."], "on HSE06": ["Our DFT code then relaxed the perfect cell and four of the defect's structures in HSE06, on the same lattice but without dispersion forces. The perfect cell's atoms hardly moved. The valence-band top is the perfect cell's highest level, moved by HSE06's step from its k-point to the true top, and the gap of 0.9 eV is HSE06's by our DFT code.", "At each structure's end our DFT code searched for a lower electronic state, with the net spin free. The atoms were held in that search, so it can miss a state that is lower only once they have moved. For the states that count it found none more than 0.03 eV lower.", "Last, this hybrid relaxed the defect straight from each supplied structure. At +1 that gave the state that counts, whose gain on relaxing is from there.", "With r²SCAN+rVV10, VASP also relaxed the states that are stable or nearly so in a larger supercell, of 128 atoms whose images lie 17.3 Å apart, and corrected them likewise. That changed their energies by 0.00 eV at +1. In that cell they and the perfect crystal were last relaxed with four k-points in place of one, which by itself changed their energies by up to 0.02 eV. HSE06 wasn't run in that cell, and its energies at those charges are given the same changes. Any other charge takes the change of the nearest one that was repeated.", "As the Fermi level rises through the gap, the defect's charge goes from +1 to 0. (+1/0) is shallow: no deeper state of its electron was found, and a hydrogen-like model with a calculated band mass of 0.056 free-electron masses binds it by under 0.01 eV. No negative state was found to be stable in the gap.", "Counting from the valence-band top, the study from r²SCAN+rVV10's energies, in the same gap, has (+1/0) shallow, under 0.01 eV from the conduction-band bottom by a hydrogen-like model.", "At a charge of +1, it has 4 Sb at 2.63 to 2.70 Å and 1 Ga at 2.73 Å, and one Ga atom has moved 2.7 Å away from it.", "The defect's own relaxation in HSE06 gained 0.01 eV at +1, 0.00 eV at 0 and 0.02 eV at −1.", "A shallow level's depth isn't the hybrid's own, since the model takes the mass and permittivity that the study in r²SCAN used."], "on DD-RSH-CAM": ["Our DFT code then relaxed the perfect cell and four of the defect's structures in DD-RSH-CAM, on the same lattice but without dispersion forces. The perfect cell's atoms hardly moved. The valence-band top is the perfect cell's highest level, moved by DD-RSH-CAM's step from its k-point to the true top, and the gap of 1.0 eV is DD-RSH-CAM's by our DFT code. DD-RSH-CAM's share of exact exchange falls from 100% at short range to 7% at long range, which is the inverse of the crystal's electronic permittivity, and is half way between at 0.4 Å.", "At each structure's end our DFT code searched for a lower electronic state, with the net spin free. The atoms were held in that search, so it can miss a state that is lower only once they have moved. For the states that count it found none more than 0.03 eV lower.", "Last, this hybrid relaxed the defect straight from each supplied structure. At +1 that gave the state that counts, whose gain on relaxing is from there.", "With r²SCAN+rVV10, VASP also relaxed the states that are stable or nearly so in a larger supercell, of 128 atoms whose images lie 17.3 Å apart, and corrected them likewise. That changed their energies by 0.00 eV at +1. In that cell they and the perfect crystal were last relaxed with four k-points in place of one, which by itself changed their energies by up to 0.02 eV. DD-RSH-CAM wasn't run in that cell, and its energies at those charges are given the same changes. Any other charge takes the change of the nearest one that was repeated.", "As the Fermi level rises through the gap, the defect's charge goes from +1 to 0. (+1/0) is shallow: no deeper state of its electron was found, and a hydrogen-like model with a calculated band mass of 0.056 free-electron masses binds it by under 0.01 eV. No negative state was found to be stable in the gap.", "Counting from the valence-band top, the study from r²SCAN+rVV10's energies, in HSE06's gap of 0.9 eV, has (+1/0) shallow, under 0.01 eV from the conduction-band bottom by a hydrogen-like model.", "At a charge of +1, it has 4 Sb at 2.62 to 2.69 Å and 1 Ga at 2.73 Å, and one Ga atom has moved 2.7 Å away from it.", "The defect's own relaxation in DD-RSH-CAM gained 0.02 eV at +1, 0.00 eV at 0 and 0.02 eV at −1.", "A shallow level's depth isn't the hybrid's own, since the model takes the mass and permittivity that the study in r²SCAN used."]}, "run_times": ["HSE06 single point, with a search for lower states, in our DFT code (54 atoms): 175 s on 8 vCPUs (AMD EPYC).", "HSE06 relaxation, with a search for lower states, in our DFT code, 4 runs (54 to 55 atoms): 77 to 502 s each on 8 vCPUs (AMD EPYC, Intel Xeon).", "HSE06 band edges of the host in our DFT code (2 atoms): 7 s on 16 vCPUs (AMD EPYC).", "DD-RSH-CAM single point, with a search for lower states, in our DFT code (54 atoms): 216 s on 8 vCPUs (AMD EPYC).", "DD-RSH-CAM relaxation, with a search for lower states, in our DFT code, 4 runs (54 to 55 atoms): 134 to 349 s each on 8 vCPUs (AMD EPYC).", "DD-RSH-CAM band edges of the host in our DFT code (2 atoms): 6 s on 16 vCPUs (AMD EPYC).", "HSE06 relaxation, with a search for lower states, in our DFT code (55 atoms): 13 s on one H100.", "DD-RSH-CAM relaxation, with a search for lower states, in our DFT code (55 atoms): 18 s on one H100.", "HSE06 single point of a reference in our DFT code (1 atoms): 11 s on 8 vCPUs (AMD EPYC).", "r²SCAN+rVV10 single point, with a search for lower states, in our DFT code, 2 runs (54 to 55 atoms): 44 to 73 s each on 8 vCPUs (AMD EPYC, AMD EPYC 9755).", "r²SCAN+rVV10 single point of a reference in our DFT code (1 atoms): 4 s on 8 vCPUs (AMD EPYC)."]}